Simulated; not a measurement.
{"material": "amorphous SiO₂/largely crystalline HfO₂ with an oxide layer of 75% Ge and 25% Mg", "family": "dipole layers between amorphous silica and largely crystalline hafnia", "design": {"dopant": "Mg", "codopant": "Ge", "share": 75}, "added_cations_1e14_per_cm2": {"Ge": 5.44, "Mg": 1.81}, "method": "Learned potentials made this structure. NEP89 quenched the two films, and PET-MAD relaxed them, and then, with every mass set to 25 u, melted the middle of the stack at 5000 K, held it at 3200 K for 4.5 ps, cooled it to 1400 K in 9 ps and then to 100 K, and relaxed it. r²SCAN at 500 eV (PAW, Γ point, dipole correction) then relaxed it for up to 12 steps, towards 0.12 eV/Å. Atoms tagged 0 stayed where the potentials put them, and those tagged 2 moved as one body. The undoped stacks' and crystalline oxides' values were calculated beforehand in the DFT code, with the same PAW files. A threshold shift is the vacuum step of a blank, which is the same stack with a layer of HfO₂, less this stack's.", "check_against_measurements": "This method missed its check: for six elements, differences between mean shifts were 0.32 V off, where 0.25 was allowed and predicting no change gives 0.44. That supports a large change's direction, and not its size. The other quantities are unchecked. No measured shift was compared for Ge.", "limits": "There is no silicon channel, gate metal or fixed charge, and the layer was put at the interface by hand. The potentials have no explicit long-range electrostatics. PET-MAD's energies favour large dipoles more than r²SCAN's do, so it probably exaggerates differences between layers. The slab's free faces can set its gap. The melt's height is fixed by an assumed volume for each oxide, which the added thickness mostly repeats.", "note": "This is one small glass. Its step scatters from glass to glass by 0.6 to 1.2 V, depending on the layer, so only the mean of many is a prediction. A state's shares are as the DFT code divides it among the atoms, and another division would give other shares.", "zero_of_the_shifts": "The blank only adds HfO₂ to HfO₂, which should shift nothing, yet its vacuum step lies 0.26 ± 0.05 V from that of the stack with no layer, for an unknown cause. So the zero of these shifts is unsure by about that much, and those from the blank were mostly more negative than the measured ones. This layer's mean shift is negative from the blank and positive from the stack with no layer, so the calculation doesn't show which way it moves a threshold.", "threshold_shift_of_all_cells_V": {"mean": -0.193, "standard_error": 0.07, "cells": 127, "mean_from_the_stack_with_no_layer": 0.063}, "r2SCAN": {"vacuum_step_hafnia_less_silica_eV": 0.099, "slab_gap_eV": 3.903, "highest_filled_state_shares": {"Si": 0.0, "O": 0.95, "Hf": 0.04, "Ge": 0.0, "Mg": 0.0}, "lowest_empty_state_shares": {"Si": 0.05, "O": 0.6, "Hf": 0.08, "Ge": 0.22, "Mg": 0.05}, "threshold_shift_V": -0.495, "largest_force_left_eV_per_angstrom": 0.114, "dopants": {"Ge": {"effective_coordination_number": 4.34, "oxygen_bond_angstrom": 1.792, "share_of_its_oxygens_on_Si": 0.33, "share_of_its_oxygens_on_Hf": 0.71}, "Mg": {"effective_coordination_number": 4.23, "oxygen_bond_angstrom": 2.041, "share_of_its_oxygens_on_Si": 0.33, "share_of_its_oxygens_on_Hf": 0.78}}, "Si_O_Si_bridges": 41, "oxygens_on_one_Si": 14, "O_O_bonds": 0}, "structure_from_the_learned_potentials": {"cell_angstrom": [10.5, 10.5, 30.0], "elements": "Si O O Si Si Si Si O O Si Si O Si O O O O O O Si O O Si O O O O Si O Si O Si O O O O O O Si O O O Si O Si O Si Si O Si O Si Si O O Si O O O O O O O Si O Si O O O O O O O O O O Hf O O O O O O Hf Hf O Hf Hf Hf Hf O Hf O O Hf Hf Hf O O O O O O Hf Hf O O O O O O O Hf O O Hf O O O O O Hf O Hf O O O O O O O Hf O Hf O Hf Hf O O O Hf O Hf Hf O O O Ge O O Ge Ge O O O Mg Ge O Ge O O Mg O Ge O O", "tags": "1110011111001010100011011001101010001010101110000111001010011011011101011112112112111111121112112111212211211121221112212111221212211211211122111111111111111111111111", "positions_angstrom": [[8.441, 8.804, 13.173], [4.413, 5.421, 10.147], [0.536, 6.514, 12.084], [3.596, 3.694, 6.732], [5.059, 10.08, 8.552], [7.767, 2.751, 12.671], [4.483, 6.226, 11.533], [6.004, 5.965, 12.016], [0.964, 3.674, 11.893], [0.201, 6.686, 13.664], [6.963, 6.134, 8.32], [6.933, 4.547, 8.61], [10.005, 9.576, 11.007], [4.485, 0.013, 5.342], [7.315, 3.114, 17.679], [4.47, 0.942, 7.856], [9.602, 7.884, 13.876], [0.477, 1.61, 7.999], [4.698, 9.013, 7.405], [1.615, 8.083, 7.191], [3.326, 3.461, 17.898], [10.393, 5.87, 9.429], [4.222, 6.594, 6.685], [1.647, 7.068, 14.428], [7.857, 3.243, 11.092], [10.227, 4.294, 7.342], [6.672, 10.283, 8.719], [4.36, 9.343, 11.472], [0.556, 2.153, 15.524], [5.058, 1.201, 6.339], [7.679, 6.111, 19.646], [3.952, 9.093, 5.941], [9.861, 0.072, 9.784], [4.401, 7.62, 5.405], [2.312, 8.982, 5.982], [0.42, 6.954, 7.119], [3.489, 5.699, 12.665], [8.428, 6.353, 7.617], [4.398, 3.82, 9.818], [5.656, 6.439, 7.428], [10.366, 5.236, 14.312], [4.059, 3.789, 8.28], [1.838, 0.488, 11.92], [3.254, 10.208, 12.322], [7.195, 3.215, 9.596], [4.502, 2.638, 5.888], [7.608, 0.792, 7.82], [0.862, 3.185, 7.816], [8.03, 2.126, 8.691], [7.266, 6.65, 11.298], [1.038, 10.069, 15.541], [10.007, 6.52, 10.825], [9.959, 5.845, 7.858], [2.048, 3.235, 6.716], [9.71, 8.08, 10.503], [10.395, 0.1, 8.253], [6.915, 6.979, 9.734], [1.39, 3.783, 9.243], [3.802, 5.15, 6.084], [4.359, 9.898, 9.972], [6.91, 5.796, 15.493], [8.996, 0.065, 7.391], [1.666, 1.428, 10.634], [0.145, 0.784, 16.204], [0.916, 9.347, 7.992], [1.767, 3.081, 10.665], [5.673, 2.845, 9.997], [5.669, 9.596, 12.337], [6.688, 1.162, 6.504], [3.356, 3.243, 10.882], [2.917, 7.122, 7.6], [1.642, 1.28, 13.306], [3.401, 10.489, 20.38], [0.95, 8.881, 20.027], [6.169, 3.861, 19.96], [6.855, 0.286, 24.658], [2.041, 5.084, 18.638], [9.264, 2.843, 19.966], [8.785, 6.062, 23.018], [5.939, 8.234, 16.159], [5.529, 3.36, 16.066], [10.049, 4.022, 22.277], [3.278, 8.807, 15.678], [7.066, 10.014, 19.62], [7.816, 9.337, 16.527], [4.841, 8.504, 18.69], [0.515, 3.098, 13.769], [5.461, 2.786, 18.271], [0.182, 2.437, 21.24], [5.383, 5.862, 23.527], [9.312, 7.631, 20.868], [5.759, 2.254, 21.526], [1.063, 0.878, 20.186], [3.696, 9.454, 23.486], [2.673, 1.618, 18.998], [10.471, 5.967, 21.714], [7.722, 7.64, 22.312], [3.984, 2.465, 20.356], [5.494, 5.864, 17.934], [8.86, 3.87, 15.68], [6.768, 4.864, 24.502], [2.381, 4.108, 14.518], [0.488, 7.563, 22.782], [5.615, 9.905, 23.467], [2.96, 8.607, 19.547], [6.589, 8.403, 20.701], [7.529, 2.729, 22.568], [6.223, 6.154, 21.77], [9.012, 5.319, 17.796], [3.721, 7.706, 21.166], [2.107, 2.526, 22.402], [9.09, 10.262, 19.925], [2.86, 0.597, 22.23], [6.181, 7.933, 23.638], [0.336, 5.862, 19.679], [5.624, 6.603, 19.87], [3.713, 5.391, 19.9], [6.501, 0.318, 21.85], [4.741, 4.149, 22.504], [2.273, 7.126, 18.104], [3.629, 6.594, 24.03], [3.09, 4.119, 21.457], [10.351, 8.93, 17.8], [8.048, 4.115, 19.163], [8.664, 9.32, 22.929], [10.008, 0.854, 22.373], [9.098, 0.314, 16.221], [9.02, 2.45, 24.607], [1.049, 4.68, 16.94], [1.956, 5.688, 21.995], [4.576, 1.34, 23.054], [9.364, 7.085, 18.746], [6.565, 10.427, 17.5], [8.297, 0.978, 23.488], [6.245, 1.363, 19.644], [10.302, 9.341, 21.757], [8.422, 4.105, 23.703], [10.221, 6.976, 16.474], [1.628, 3.436, 19.9], [4.025, 5.879, 15.611], [2.579, 7.721, 22.785], [1.574, 9.652, 22.534], [4.546, 9.712, 16.997], [1.489, 8.292, 16.578], [0.606, 1.033, 17.802], [4.885, 0.271, 14.897], [6.842, 1.399, 12.813], [9.981, 5.162, 16.27], [7.532, 7.908, 12.244], [7.02, 3.778, 13.684], [2.887, 5.75, 14.258], [0.156, 10.235, 19.0], [4.247, 1.139, 17.746], [2.557, 9.776, 17.898], [4.082, 7.775, 11.337], [2.79, 10.348, 14.45], [6.105, 0.113, 13.677], [7.872, 8.416, 18.278], [7.098, 4.021, 15.448], [7.503, 9.539, 14.321], [9.268, 2.467, 13.155], [3.623, 3.786, 15.999], [9.039, 9.972, 12.248], [5.583, 6.52, 16.348], [0.981, 9.645, 11.647], [8.642, 5.809, 11.345]]}, "structure_after_r2SCAN": {"cell_angstrom": [10.5, 10.5, 30.0], "elements": "Si O O Si Si Si Si O O Si Si O Si O O O O O O Si O O Si O O O O Si O Si O Si O O O O O O Si O O O Si O Si O Si Si O Si O Si Si O O Si O O O O O O O Si O Si O O O O O O O O O O Hf O O O O O O Hf Hf O Hf Hf Hf Hf O Hf O O Hf Hf Hf O O O O O O Hf Hf O O O O O O O Hf O O Hf O O O O O Hf O Hf O O O O O O O Hf O Hf O Hf Hf O O O Hf O Hf Hf O O O Ge O O Ge Ge O O O Mg Ge O Ge O O Mg O Ge O O", "tags": "1110011111001010100011011001101010001010101110000111001010011011011101011112112112111111121112112111212211211121221112212111221212211211211122111111111111111111111111", "positions_angstrom": [[8.417, 8.833, 13.135], [4.428, 5.404, 10.132], [0.583, 6.6, 12.021], [3.596, 3.694, 6.732], [5.059, 10.08, 8.552], [7.768, 2.742, 12.677], [4.507, 6.215, 11.513], [6.022, 5.919, 12.003], [0.942, 3.697, 11.877], [0.238, 6.77, 13.599], [6.963, 6.134, 8.32], [6.933, 4.547, 8.61], [9.97, 9.597, 10.987], [4.485, 0.013, 5.342], [7.332, 3.289, 17.453], [4.47, 0.942, 7.856], [9.629, 7.96, 13.807], [0.477, 1.61, 7.999], [4.698, 9.013, 7.405], [1.615, 8.083, 7.191], [3.348, 3.507, 17.843], [10.403, 5.882, 9.419], [4.222, 6.594, 6.685], [1.681, 7.134, 14.37], [7.834, 3.29, 11.103], [10.227, 4.294, 7.342], [6.672, 10.283, 8.719], [4.348, 9.339, 11.458], [0.666, 2.196, 15.488], [5.058, 1.201, 6.339], [7.724, 6.166, 19.582], [3.952, 9.093, 5.941], [9.856, 0.102, 9.771], [4.401, 7.62, 5.405], [2.312, 8.982, 5.982], [0.42, 6.954, 7.119], [3.484, 5.718, 12.624], [8.428, 6.353, 7.617], [4.399, 3.804, 9.819], [5.656, 6.439, 7.428], [10.393, 5.321, 14.217], [4.059, 3.789, 8.28], [1.813, 0.503, 11.912], [3.218, 10.187, 12.286], [7.194, 3.217, 9.601], [4.502, 2.638, 5.888], [7.608, 0.792, 7.82], [0.862, 3.185, 7.816], [8.03, 2.126, 8.691], [7.277, 6.634, 11.303], [1.057, 10.11, 15.485], [10.017, 6.557, 10.802], [9.959, 5.845, 7.858], [2.048, 3.235, 6.716], [9.684, 8.106, 10.457], [10.395, 0.1, 8.253], [6.924, 6.97, 9.737], [1.39, 3.783, 9.243], [3.802, 5.15, 6.084], [4.347, 9.905, 9.961], [6.976, 5.737, 15.514], [8.996, 0.065, 7.391], [1.649, 1.435, 10.617], [0.177, 0.836, 16.14], [0.916, 9.347, 7.992], [1.76, 3.083, 10.67], [5.671, 2.822, 9.976], [5.644, 9.594, 12.336], [6.688, 1.162, 6.504], [3.352, 3.234, 10.881], [2.917, 7.122, 7.6], [1.657, 1.324, 13.277], [3.421, 10.545, 20.301], [0.964, 8.943, 19.942], [6.21, 3.896, 19.823], [6.875, 0.346, 24.575], [2.077, 5.16, 18.581], [9.284, 2.944, 19.864], [8.805, 6.122, 22.935], [5.991, 8.245, 16.093], [5.467, 3.35, 16.028], [10.069, 4.082, 22.193], [3.305, 8.85, 15.615], [7.069, 10.066, 19.536], [7.864, 9.391, 16.468], [4.872, 8.582, 18.623], [0.457, 3.174, 13.767], [5.442, 2.853, 18.149], [0.193, 2.505, 21.153], [5.402, 5.922, 23.444], [9.335, 7.697, 20.79], [5.785, 2.312, 21.426], [1.085, 0.938, 20.114], [3.715, 9.513, 23.403], [2.691, 1.67, 18.931], [10.49, 6.025, 21.642], [7.741, 7.7, 22.228], [4.004, 2.514, 20.288], [5.517, 5.923, 17.886], [9.011, 3.895, 15.584], [6.787, 4.923, 24.418], [2.365, 4.162, 14.45], [0.507, 7.623, 22.698], [5.635, 9.964, 23.384], [2.979, 8.68, 19.466], [6.599, 8.464, 20.631], [7.549, 2.788, 22.485], [6.246, 6.203, 21.681], [9.056, 5.392, 17.715], [3.735, 7.764, 21.074], [2.127, 2.585, 22.319], [9.097, 10.344, 19.849], [2.879, 0.657, 22.147], [6.2, 7.992, 23.555], [0.373, 5.939, 19.602], [5.635, 6.675, 19.803], [3.739, 5.438, 19.832], [6.52, 0.378, 21.767], [4.761, 4.209, 22.421], [2.302, 7.2, 18.042], [3.648, 6.653, 23.946], [3.103, 4.17, 21.398], [10.355, 8.998, 17.725], [8.062, 4.201, 19.054], [8.683, 9.379, 22.846], [10.027, 0.914, 22.29], [9.122, 0.391, 16.12], [9.04, 2.509, 24.524], [1.124, 4.781, 16.855], [1.976, 5.748, 21.912], [4.595, 1.399, 22.971], [9.396, 7.156, 18.685], [6.597, 10.491, 17.384], [8.317, 1.038, 23.405], [6.284, 1.43, 19.529], [10.324, 9.403, 21.689], [8.441, 4.165, 23.62], [10.248, 7.048, 16.39], [1.639, 3.504, 19.83], [4.059, 5.909, 15.557], [2.598, 7.781, 22.702], [1.594, 9.712, 22.451], [4.575, 9.756, 16.921], [1.504, 8.341, 16.51], [0.611, 1.082, 17.742], [4.888, 0.318, 14.85], [6.818, 1.399, 12.698], [10.04, 5.229, 16.202], [7.5, 7.894, 12.255], [7.059, 3.686, 13.784], [2.905, 5.794, 14.225], [0.16, 10.296, 18.935], [4.257, 1.183, 17.68], [2.577, 9.836, 17.819], [4.134, 7.766, 11.29], [2.798, 10.416, 14.415], [6.1, 0.154, 13.631], [7.894, 8.493, 18.231], [7.17, 3.951, 15.566], [7.499, 9.586, 14.28], [9.278, 2.412, 13.106], [3.574, 3.76, 15.92], [8.954, 9.998, 12.173], [5.636, 6.527, 16.276], [0.924, 9.673, 11.665], [8.675, 5.83, 11.353]]}, "run_times": ["melt and quench of 2 cells with the learned potential PET-MAD, 64 runs (166 atoms): 1,960 to 6,501 s each on 4 vCPUs (AMD EPYC, Intel Xeon).", "r²SCAN relaxation, 128 runs (166 atoms): 92 to 930 s each on 16 vCPUs (AMD EPYC, Intel Xeon).", "HSE06 single point, 4 runs (166 atoms): 463 to 975 s each on 16 vCPUs (AMD EPYC, Intel Xeon)."]}